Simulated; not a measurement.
{"material": "amorphous B₄₉Si₄₀P₁₁ oxide", "family": "silicate glasses and oxynitrides", "design": {"base": "B", "second": "P", "second_percent": 11, "third": "Si", "third_percent": 40, "fourth": null, "fourth_percent": 0, "nitrogen": 0}, "nominal_atomic_percent": {"B": 17.44, "O": 64.41, "P": 3.91, "Si": 14.23}, "method": "The learned potential PET-MAD-S 1.6 cooled 6 melts of about 103 atoms (starting temperature 3900 to 4500 K) at 110 to 120 K/ps, with its pressure corrected to DFT's, to 45% of their starting temperature, and then to 300 K in a few ps. r²SCAN+rVV10 then relaxed each glass's atoms and volume at 0 K. Springs kept the hot anions from pairing. So fast a quench leaves more disorder than a real glass has, and the composition may really crystallise or unmix. VASP then calculated the cells in r²SCAN+rVV10 at one k-point, without spin. A learned potential proposes how the ions follow a strain or a field, and directions in which it slides are pinned. That can leave one cell's modulus a fifth too high. The moduli are Voigt's averages, an upper bound. Neighbours are counted within 1.32 times the cation's usual distance to its three nearest anions, and their means are over the cations. The mean bond length averages each kind of bond's median. The formation energy is from the elements' crystals and molecules, with no correction. The electrons' responses are plain r²SCAN's. The spectrum is of independent electrons on a finer mesh, with the empty bands raised by HSE06's shift. Tauc's line is fitted where α is 30,000 to 200,000 per cm, and no gap is given where it ends well below the cells' lowest transitions. The index is at 633 nm, from ε∞ in a finite field, with that spectrum's dispersion.", "check_against_measurements": {"summary": "Against measurements on dense films and bulk glasses of oxides and oxynitrides, this method's mean error, and its root-mean-square error in a change, were: density 1% low and 5% (45 cases); Young's modulus 18% low and 21% (29 cases); index 1% high and 3% (34 cases); dielectric constant κ 3% low and 37% (76 cases); Tauc gap 13% low and 23% (31 cases, and 1 with no value). Over amorphous materials of all sorts, they were 1% high and 2% for 50 bond lengths, and 1% high and 13% for 53 coordination numbers. No formation energy or thermal conductivity was compared.", "properties": {"density": {"bar": "met", "least_change_taken_as_resolved": "12%"}, "Young's modulus": {"bar": "missed, with an error in a change of 21% (23% among films), against a bar of 11% and 64% for predicting no change", "least_change_taken_as_resolved": "26%"}, "refractive index": {"bar": "missed, with an error in a change of 4.1% among films, against a bar of 3.5% and 19% for predicting no change", "least_change_taken_as_resolved": "7%"}, "dielectric constant κ": {"bar": "missed, with an error in a change of 37% (45% among films), against a bar of 15% and 90% for predicting no change", "least_change_taken_as_resolved": "57%"}, "Tauc gap": {"bar": "missed, with an error in a change of 23%, against a bar of 9% and 39% for predicting no change", "least_change_taken_as_resolved": "26%"}, "mean bond length": {"bar": "missed, with an error in a change of 2.7% among films, against a bar of 2% and 22% for predicting no change", "least_change_taken_as_resolved": "4%"}, "mean coordination number": {"bar": "missed, with an error in a change of 13% (15% among films), against a bar of 10% and 69% for predicting no change", "least_change_taken_as_resolved": "17%"}}}, "density_g_per_cm3": {"mean": 2.137, "standard_error": 0.022, "cells": 6}, "youngs_modulus_gpa": {"mean": 46.973, "standard_error": 2.419, "cells": 5}, "refractive_index": {"mean": 1.483, "standard_error": 0.005, "cells": 4}, "static_dielectric_constant": {"mean": 3.908, "standard_error": 0.06, "cells": 4}, "tauc_gap_ev": {"mean": 7.899, "standard_error": 0.074, "cells": 4}, "mean_coordination": {"mean": 3.564, "standard_error": 0.019, "cells": 6}, "mean_bond_length_angstrom": {"mean": 1.504, "standard_error": 0.001, "cells": 6}, "formation_energy_ev_per_atom": {"mean": -2.678, "standard_error": 0.004, "cells": 6}, "neighbours": {"B": {"O": {"number": 3.111, "median_distance_angstrom": 1.372}}, "O": {"B": {"number": 0.844, "median_distance_angstrom": 1.372}, "P": {"number": 0.241, "median_distance_angstrom": 1.55}, "Si": {"number": 0.884, "median_distance_angstrom": 1.618}}, "P": {"O": {"number": 4.0, "median_distance_angstrom": 1.55}}, "Si": {"O": {"number": 4.0, "median_distance_angstrom": 1.618}}}, "spectrum": {"note": "Near and below the gap it includes the defect states that so fast a quench leaves.", "photon_energy_ev": [6.9, 7.4, 7.9, 8.4, 8.9, 9.4, 9.9, 10.4, 10.9], "epsilon_2": [0.002, 0.009, 0.03, 0.104, 0.295, 0.683, 1.246, 1.551, 1.805]}, "notes_on_the_results": {"remarks": ["Cell 4 gave no elastic constants. They came out unstable, which this method's noise can cause.", "HSE06's highest filled and lowest empty levels at Γ, which may be a defect's, lie 6.78, 6.68, 7.13, 6.91 eV apart in the cells. It puts the six levels on each side of the gap 1.13 eV further apart, on average, than r²SCAN does.", "Tauc's line is fitted to the cells' mean r²SCAN spectrum of independent electrons, raised by that much, where α is 30,000 to 200,000 cm⁻¹. α first reaches 10,000 cm⁻¹ at 8.05 eV and 100,000 cm⁻¹ at 9.05 eV.", "The cells' own indices are 1.472, 1.488, 1.494, 1.480, and those cells' mean density is 2.160 g/cm³."]}, "run_times": ["melt and quench on the learned potential PET-MAD-S 1.6 (with VASP's single points, to correct its pressure), 6 runs (101 to 104 atoms): 6,921 to 10,948 s each on 4 vCPUs (AMD EPYC).", "r²SCAN+rVV10 relaxation in VASP, 6 runs (101 to 104 atoms): 404 to 704 s each on 16 vCPUs (AMD EPYC).", "r²SCAN response to a field in VASP, 4 runs (101 to 104 atoms): 1,361 to 1,785 s each on 16 vCPUs (AMD EPYC, Intel Xeon).", "r²SCAN+rVV10 force constants in VASP, 4 runs (101 to 104 atoms): 490 to 831 s each on 16 vCPUs (AMD EPYC, Intel Xeon).", "r²SCAN+rVV10 elastic constants in VASP, 5 runs (101 to 104 atoms): 753 to 1,568 s each on 16 vCPUs (AMD EPYC).", "HSE06 levels in VASP, 4 runs (101 to 104 atoms): 156 to 201 s each on 16 vCPUs (AMD EPYC).", "r²SCAN optical spectrum in VASP, 4 runs (101 to 104 atoms): 539 to 689 s each on 16 vCPUs (AMD EPYC).", "r²SCAN response to a field in VASP (again, by damped steps, as the Born charges had missed their sum rule), 3 runs (101 to 104 atoms): 947 to 2,045 s each on 16 vCPUs (AMD EPYC, Intel Xeon).", "r²SCAN+rVV10 elastic constants in VASP, with no result: 1,123 s on 16 vCPUs (AMD EPYC)."]}